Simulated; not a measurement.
{"formula": "BiMnO(PO4)", "space_group": "P2_1/c", "property": "magnetic ground state among collinear orders", "method": {"name": "r²SCAN+U (U = 1.7 eV on Mn)", "program": "dft", "known_error": "On oxides and halides with a U in our tests, it told rightly whether a magnet has a net moment or is an antiferromagnet in 158 of 184, missed measured ordered moments by 0.3 μB on average, and gave an order to 10 of 11 that really have none. Its competing phases and elements may have used one too. Put on one zero, their energies agreed within 0.13 meV per atom in nine of ten, but about one magnetic run in fifty ended in another state."}, "notes": ["The moments are spins alone, and a site's is that within a sphere whose radius is about 0.4 of its atom's shortest bond.", "A label such as O2 counts that element's sites, in the structure's order.", "The values with spin–orbit coupling rest on a further run, with no atom moved and the spins started along c. All the others leave it out.", "In our tests on oxides of divalent Mn or Ni, the gap in r²SCAN with a U was mostly too narrow, by up to 1.8 eV.", "With spin–orbit coupling a gap in r²SCAN+U is usually too narrow, so it needn't be nearer the real one than the gap without."], "caution": "Some of these results are doubtful; see the notes after them.", "values": {"magnetic_order": "antiferromagnetic", "kind_of_order_is_decided_in_this_method": true, "net_moment_μB_per_formula_unit": 0.0, "site_moments_μB": {"Mn": [4.21, -4.21], "O2": [0.04, -0.04]}, "with_spin_orbit": {"sizes_of_spin_moments_μB": {"Mn": 4.2}}, "without_it_on_the_same_k_points": {"sizes_of_spin_moments_μB": {"Mn": 4.21}}, "list_of_orders": [{"order": "the ground state's order (spins opposed in none of the Mn–Mn pairs at 3.38 Å, none at 5.28 Å and all at 5.37 Å)", "energy_meV_per_magnetic_atom": -2.4}, {"order": "spins opposed in none of the Mn–Mn pairs at 3.38 Å, all at 5.28 Å and all at 5.37 Å", "energy_meV_per_magnetic_atom": -2.0}, {"order": "spins opposed in all of the Mn–Mn pairs at 3.38 Å, all at 5.28 Å and none at 5.37 Å", "energy_meV_per_magnetic_atom": -1.5}, {"order": "spins opposed in none of the Mn–Mn pairs at 3.38 Å, half at 5.28 Å and none at 5.37 Å", "energy_meV_per_magnetic_atom": -1.4}, {"order": "parallel spins", "energy_meV_per_magnetic_atom": 0}]}, "structure": {"cell": {"a": 5.37, "b": 11.371, "c": 7.634, "beta": 112.29}, "sites": [["Bi", "4e", 0.0643, 0.0969, 0.1861], ["Mn", "4e", 0.4432, 0.0896, 0.8119], ["P", "4e", 0.1867, 0.6501, 0.9795], ["O", "4e", 0.1198, 0.172, 0.5991], ["O", "4e", 0.2347, 0.0232, 0.9852], ["O", "4e", 0.27, 0.5783, 0.838], ["O", "4e", 0.2709, 0.5823, 0.1677], ["O", "4e", 0.3179, 0.727, 0.5078]], "relaxed_in": "r²SCAN+U (U = 1.7 eV on Mn)", "starting_structure": "a measured one from the Crystallography Open Database"}, "ground_state": {"method": "r²SCAN+U", "program": "dft", "energy_above_hull_meV_per_atom": 0}, "notes_on_the_results": {"notes": ["By their coarse meshes of k-points, the list's energies can be several meV off.", "Spins are parallel out to 5.28 Å, and opposed in all of the Mn–Mn pairs at 5.37 Å and in none at 5.42 Å. The spins form alternating (100) layers, 5.0 Å apart.", "This is the lowest state found from 13 collinear starts. The list's distances and energies, per Mn, are from rougher runs with fewer k-points, on the structure relaxed from parallel spins. With the full k-points, and relaxed only where that promised a gain, this state lies 2.4 meV per Mn below parallel spins. Relaxing this order promised next to no gain, so its structure is the one to which the parallel start relaxed. The list leaves out further states, from −1.3 up.", "The ground state's band edges weren't searched for again with spin–orbit coupling, so its gap with that may be too wide."]}}